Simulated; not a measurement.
{"material": "amorphous Hf₅₀Al₃₉Si₁₁ oxide", "nominal_atomic_percent": {"Al": 13.9, "Hf": 17.83, "O": 64.35, "Si": 3.92}, "how_its_cells_were_made": "The learned potential PET-MAD-S 1.6 cooled 6 melts of about 101 atoms (starting temperature 3700 to 4300 K) at 82 to 94 K/ps, with its pressure corrected to DFT's, to 45% of their starting temperature, and then to 300 K in a few ps. VASP, in r²SCAN+rVV10 without spin, then relaxed each glass's atoms and volume at 0 K. Springs kept the hot anions from pairing. So fast a quench leaves more disorder than a real glass has, and the composition may really crystallise or unmix.", "cell": "Number 5 of 6. One cell's values scatter about the glass's.", "atoms_in_the_cell": {"Al": 14, "Hf": 18, "O": 65, "Si": 4}, "structure": {"method": "A learned potential's quench, last relaxed in r²SCAN+rVV10 by our DFT code.", "cubic_cell_side_angstrom": 10.576, "positions_angstrom": {"Al": [[6.43, 7.25, 1.45], [2.44, 6.98, 4.9], [7.43, 5.71, 8.73], [9.53, 2.11, 1.47], [7.87, 3.29, 3.54], [3.74, 6.21, 2.0], [9.08, 9.93, 8.59], [8.43, 3.04, 6.88], [1.87, 7.31, 8.4], [1.77, 1.86, 2.33], [1.53, 4.11, 0.88], [8.76, 4.83, 0.9], [7.6, 8.7, 6.68], [4.7, 3.13, 2.38]], "Hf": [[8.69, 6.86, 3.43], [7.9, 10.29, 1.85], [4.66, 7.2, 7.21], [5.41, 0.86, 4.85], [6.83, 2.51, 9.99], [0.77, 1.89, 7.79], [5.12, 4.77, 4.78], [3.61, 1.74, 10.46], [4.51, 5.3, 9.81], [5.91, 9.88, 9.73], [5.81, 8.24, 4.31], [0.78, 10.15, 10.48], [4.81, 2.55, 7.51], [3.99, 10.0, 2.46], [1.11, 10.25, 4.66], [0.14, 4.86, 9.08], [9.95, 7.3, 0.46], [3.01, 10.01, 7.63]], "O": [[10.53, 6.9, 2.54], [5.09, 2.87, 5.54], [4.24, 9.79, 4.57], [2.21, 5.26, 5.22], [1.03, 8.43, 1.07], [3.97, 3.43, 9.18], [3.44, 6.7, 8.89], [2.45, 6.87, 3.0], [8.84, 8.67, 2.3], [4.27, 6.89, 5.02], [1.03, 8.1, 4.52], [0.51, 6.86, 9.37], [4.56, 9.04, 8.47], [9.21, 9.61, 6.79], [4.63, 8.08, 2.37], [1.54, 5.49, 7.68], [2.1, 0.69, 1.02], [8.06, 3.23, 5.22], [6.49, 5.93, 5.66], [2.95, 2.97, 1.56], [1.77, 1.32, 3.93], [9.5, 1.53, 6.61], [10.02, 3.45, 7.83], [4.37, 0.76, 6.69], [9.92, 0.43, 1.17], [6.69, 8.8, 0.67], [8.64, 3.13, 0.29], [1.43, 0.24, 6.55], [4.47, 10.52, 0.56], [6.92, 2.5, 7.88], [4.15, 4.9, 6.88], [9.19, 5.92, 5.15], [0.46, 2.91, 1.87], [5.34, 2.71, 0.78], [2.32, 3.03, 6.91], [2.83, 5.36, 0.65], [8.87, 5.64, 9.7], [2.07, 9.46, 2.92], [0.02, 5.14, 0.66], [6.15, 3.59, 3.36], [7.36, 9.6, 8.34], [10.29, 0.61, 8.99], [4.46, 1.46, 3.11], [6.62, 6.77, 3.15], [4.1, 4.78, 3.04], [8.12, 6.53, 1.19], [7.29, 0.38, 5.58], [7.97, 4.75, 7.33], [9.58, 8.97, 9.96], [8.64, 4.61, 2.67], [6.53, 4.5, 9.75], [7.82, 8.22, 4.88], [1.27, 3.34, 9.79], [2.64, 7.94, 6.75], [5.22, 1.24, 9.16], [9.77, 0.03, 4.42], [8.1, 7.11, 7.38], [6.28, 10.07, 3.19], [5.85, 8.56, 6.35], [7.38, 0.62, 0.03], [1.77, 9.06, 8.96], [2.44, 0.98, 8.89], [8.23, 1.76, 2.64], [5.88, 6.54, 8.65], [5.2, 6.15, 0.9]], "Si": [[1.24, 7.95, 2.74], [2.48, 4.62, 6.66], [8.03, 5.94, 6.22], [8.9, 0.31, 5.74]]}}, "density": {"method": "The volume that VASP's r²SCAN+rVV10 gave after the learned potential's quench.", "known_error": "It was 4% from the measured density (root mean square) in 45 oxide glasses and dense films.", "g_per_cm3": 6.66}, "thermal_conductivity": {"method": "Calculated by the harmonic theory of Allen and Feldman, in r²SCAN+rVV10 without spin, by our plane-wave PAW DFT code. That relaxed the cell's atoms again at its volume, to 0.003 eV/Å, and found its force constants by perturbation theory, at 500 eV and Γ. They were interpolated to 4×4×4 wavevectors, with the long-ranged forces of the Born charges. A mode's diffusivity sums its couplings to the others by the heat flux, and we gave that sum's delta function a Gaussian's standard deviation of 1.3 meV, which is four spacings of the lower half of the modes. The modes have Bose–Einstein statistics, and the structure is frozen at every temperature. Anharmonicity, the long free paths of sound waves, any electrons' heat and a film's interfaces are left out.", "known_error": "It usually reads low, and it failed its check on films. For about 55 bulk oxide glasses at room temperature, it gave a median 0.8 of the measured value, and 0.65 to 1.1 for eight in ten. About a quarter of those were measured as diffusivities, which we multiplied by our own heat capacities. For 19 oxide and nitride films the median was 0.8 too, but that range was 0.5 to 1.6, and it predicted the changes between one laboratory's films no better than assuming none. In–Zn and In–Ga–Zn oxides read 0.45 to 0.75, and no oxide of Hf or Zr could be checked. Other temperatures are nearly unchecked, and the cold values can be much lower still, as Si₃N₄'s was at 100 K.", "at_300_k_w_per_m_k": 0.87, "along_x_y_and_z_at_300_k_w_per_m_k": [0.774, 0.933, 0.903], "by_temperature_w_per_m_k": {"100 K": 0.381, "150 K": 0.552, "200 K": 0.689, "250 K": 0.793, "300 K": 0.87, "400 K": 0.97, "500 K": 1.03, "600 K": 1.06}}, "dielectric_response": {"method": "Perturbation theory in r²SCAN+rVV10 by our DFT code, on a shifted 2×2×2 mesh, with the ions' part from the harmonic modes at Γ. One soft mode can dominate that part in a cell.", "known_error": "These weren't themselves checked against measurements. In 356 oxide cells both constants were a median 2% above those of a method in VASP, whose static constant erred by about 25% against measured oxides. That one was 1.6 to 1.8 times too high for five of nine films with much La or Zr, and only 0.4 to 0.6 of the four highest measured constants, those of Nb₂O₅, SrTa₂O₆, LaLuO₃ and a bismuth borate.", "electronic_dielectric_constant": 3.58, "static_dielectric_constant": 19.8, "mean_born_charges_e": {"Al": 2.97, "Hf": 4.69, "O": -2.15, "Si": 3.43}}, "run_times": ["r²SCAN+rVV10 relaxation, perturbation theory with a field and Allen–Feldman sums in our DFT code (101 atoms): 629 s on 16 vCPUs (AMD EPYC)."]}